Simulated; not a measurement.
{"formula": "Ac2NSeBr", "space_group": "C2/m", "property": "relaxed structure and formation energy", "method": {"name": "r²SCAN+rVV10", "program": "dft", "known_error": "On compounds with a large volume per atom in our tests, it missed measured formation enthalpies by 0.06 eV per atom and volumes by 1.7% on average."}, "notes": ["The values with spin–orbit coupling rest on a further run, with no atom moved. All the others leave it out.", "The hull is built from a list of measured and predicted phases of these elements, in the same method. Most of those were relaxed by a learned potential and then loosely by DFT, which in a few left the potential's cell as it was.", "A label such as Ac1 counts that element's sites, in the structure's order.", "Our list of phases has no other structure of this formula, so none was compared.", "Actinium has no stable isotope, so this crystal is radioactive.", "The gap in r²SCAN+rVV10 is typically 20 to 30% too narrow, by our tests."], "caution": "Some of these results are doubtful; see the notes after them.", "values": {"formation_energy_eV_per_atom": -2.087, "energy_above_hull_meV_per_atom": 48, "cohesive_energy_eV_per_atom": 5.42, "band_gap_eV": 1.36, "gap_is_direct": false, "least_direct_gap_eV": 1.93, "density_g_per_cm3": 7.04, "volume_Å3_per_atom": 29.59, "magnetic_order": "none", "formation_energy_with_spin_orbit_eV_per_atom": -2.081, "band_gap_with_spin_orbit_eV": 1.33, "least_direct_gap_with_spin_orbit_eV": 1.91, "dimensions_of_bonding": 3, "is_polar": false, "nearest_neighbours_Å": {"Ac–N": 2.46, "Ac–Se": 3.09, "Ac–Br": 3.23}, "neighbours": {"Ac1": "2 N at 2.56 Å (113° apart), 3 Se (1 at 3.13 and 2 at 3.25 Å) and 2 Br at 3.26 and 3.36 Å", "Ac2": "2 N at 2.46 and 2.48 Å (81° apart), 2 Se at 3.09 Å and 2 Br at 3.23 Å [AcN₂Se₂Br₂ trigonal prism]", "N": "4 Ac (1 at 2.46, 1 at 2.48 and 2 at 2.56 Å)", "Se": "5 Ac (2 at 3.09, 1 at 3.13 and 2 at 3.25 Å)", "Br": "4 Ac (2 at 3.23, 1 at 3.26 and 1 at 3.36 Å)"}, "shortest_distances_of_other_pairs_Å": {"Ac–Ac": 3.76}, "lowest_mixture_of_other_formulas": [{"formula": "Ac4N2Se3", "space_group": "Pnma", "share_of_atoms": 0.6, "formation_energy_eV_per_atom": -2.077, "structure_is_by_analogy": true}, {"formula": "Ac2NBr3", "space_group": "Ibam", "share_of_atoms": 0.4, "formation_energy_eV_per_atom": -2.221, "structure_is_by_analogy": true}], "energy_above_that_mixture_meV_per_atom": 48}, "structure": {"cell": {"a": 16.642, "b": 4.262, "c": 9.258, "beta": 115.68}, "sites": [["Ac", "4i", 0.1135, 0, 0.3191], ["Ac", "4i", 0.3934, 0, 0.3098], ["N", "4i", 0.4431, 0, 0.602], ["Se", "4i", 0.2403, 0, 0.6865], ["Br", "4i", 0.0947, 0, 0.9431]], "relaxed_in": "r²SCAN+rVV10", "before_relaxation": {"source": "a calculated one from the Alexandria database", "space_group": "C2/m", "cell": {"a": 16.573, "b": 4.287, "c": 10.764, "beta": 123.56}, "sites": [["Ac", "4i", 0.1031, 0, 0.3457], ["Ac", "4i", 0.3771, 0, 0.3143], ["N", "4i", 0.4471, 0, 0.586], ["Se", "4i", 0.2621, 0, 0.6877], ["Br", "4i", 0.121, 0, 0.9119]]}}, "notes_on_the_results": {"notes": ["DFT reaches this structure both by itself and after a learned potential has taken the relaxation's first steps. No distortion of lower symmetry was looked for, except any that an order of spins or orbitals brings, so the crystal may be unstable against one.", "The crystal's relaxation moved far from the starting structure.", "Through its 2 N, 3 Se and 2 Br, Ac1 shares edges with 10 Ac, and corners with 4 Ac. Through its 2 N, 2 Se and 2 Br, Ac2 shares edges with 8 Ac, and corners with 4 Ac (Ac–Br/Se–Ac 138 to 177°).", "The crystal's strongest bonds, judged by their lengths, formed layers before its relaxation, and now form a three-dimensional network. A bond that joins them, Ac–Br, has shortened from 4.84 to 3.36 Å.", "The formation energy is relative to fcc Ac, N₂ molecules, trigonal Se and solid Br₂.", "No moments survive from a start with parallel spins.", "The band gap is indirect, from a point near k = (0.02, 0.51, 0) to Γ. The least direct gap lies at Γ. Here k is in the reciprocal axes of the conventional cell."]}, "run_times": {"relaxation_and_ground_state": ["The learned potential PET-MAD, first guess at the structure, which DFT may not use (10 atoms): 13 s on 4 vCPUs (AMD EPYC).", "r²SCAN+rVV10 single point, 3 runs (10 atoms): from 30 s (24 k-points) to 1.7 min (36 k-points, spin-polarised) on 4 vCPUs (Intel Xeon), summing to 3.6 min.", "r²SCAN+rVV10 single point (10 atoms, 144 k-points): 21 s on 16 vCPUs (Intel Xeon).", "r²SCAN+rVV10 relaxation, 3 runs (10 atoms): from 22 s (36 k-points, 2 steps) to 3.6 min (40 k-points, 18 steps) on 16 vCPUs (Intel Xeon), summing to 5.4 min.", "r²SCAN+rVV10 relaxation (10 atoms, 24 k-points, 6 steps): 3.8 min on 4 vCPUs (Intel Xeon).", "r²SCAN+rVV10 single point with band energies (10 atoms, 36 k-points, bands at 85 k-points): 24 s on 16 vCPUs (Intel Xeon).", "r²SCAN+rVV10 single point with band energies, 2 runs (10 atoms, 36 k-points): 39 s (bands at 15 k-points) and 45 s (bands at 27 k-points) on 4 vCPUs (Intel Xeon).", "r²SCAN+rVV10+SOC single point with band energies (10 atoms, 24 k-points, bands at 12 k-points): 77 s on 16 vCPUs (Intel Xeon).", "Together these used 2.6 vCPU-hours."]}}